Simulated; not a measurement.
{"property": "adsorption energy", "adsorbate": "SiH4", "adsorbate_name": "silane", "adsorbate_formula": "H4Si", "surface": "bare TaC(100)", "series": ["Adsorption of the hydrides of Si, P, S and Cl on bare TaC(100), changing the element", "Adsorption of the chlorosilanes on bare TaC(100), changing the number of Cl", "Adsorption of SiH4 on the bare (100) faces of cubic nitrides and carbides, changing the compound"], "definition": "The energy of the slab with one adsorbate, less those of the relaxed clean slab and the free adsorbate, so that a negative one means binding. It has no zero-point, thermal or spin–orbit term.", "method": "Plane-wave PAW DFT, with a dipole correction and Gaussian smearing of 0.2 eV, extrapolated to none. r²SCAN+rVV10 relaxed the slabs at a cutoff of 570 eV with a shifted 3×3 mesh, and their energies are single points with a shifted 4×4 mesh. rev-vdW-DF2, vdW-DF2 and RPBE each relaxed the lowest structure and its references again, with no search of its own (so a looser form may be lower in it) and with the slab scaled to its own lattice, at 510 eV (570 for vdW-DF2). The free adsorbate is in a box, at Γ with 0.01 eV of smearing. The DFT code's cutoffs are the middle of a smooth edge, and its single points have its search for lower electronic states. The slab's runs have no spin.", "slab": "The slab was cut from the bulk crystal, with 4 atomic layers. The lowest 2 are held at the bulk's places. Its cell has 52 Ta and 52 C, and one adsorbate on one side, which is 0.78 per nm².", "search": "The learned potential PET-MAD with D3 and another learned potential proposed poses from 208 starts and 48 further moves. DFT took a few steps in 10 trials, and went on to relax 3. The search was for the whole molecule, and didn't look for its reactions, whose products may lie much lower. Starts were put in contact, so a barrier may lie between the gas and a structure here.", "known_errors": "Against 5 measured energies of small molecules on RuO₂, IrO₂ and TiN, r²SCAN+rVV10 failed our check. It missed them by 0.47 eV on average (41% of their mean), mostly binding too strongly. The other methods' errors in the energies were 31% in rev-vdW-DF2, 17% in vdW-DF2 and 36% in RPBE. None of those adsorbates had Si. Against the RPA on its own structures, on Cu, Ru, Mo and TiN, r²SCAN+rVV10 bound molecules more strongly by 0.42 eV on average (44%, in 38 cases), and atoms and radicals by 0.45 eV (12%, in 17). rev-vdW-DF2 did so by 21% and 13%. In 70 random cases, two searches that were at least as thorough as this one differed by over 0.05 eV in five (by up to 1.2 eV, or about 50%), and in a sixth only one of them found a minimum with the molecule whole. So a lower structure is missed in a few per cent or more. In 25 cases, 1.3 to 2 times the area moved the energy by 0.02 eV on average (1%), and 0.19 at most. On ten metallic faces two more held layers moved CO's and O's energies by 0.06 eV on average (2%), and by 0.13 at most.", "adsorption_energy_eV": {"r²SCAN+rVV10": -1.17, "rev-vdW-DF2": -0.93, "vdW-DF2": -0.18, "RPBE": -0.25}, "agreement": "The 4 functionals agree on the sign. They span 0.99 eV, or 85% of r²SCAN+rVV10's value.", "in_r²SCAN+rVV10": {"geometry": {"about": "A bond here is a distance within 0.4 Å of the sum of two covalent radii, or 0.3 Å with H.", "binding": "Its Si is bonded to 1 C of the surface; 3 of its H are each bonded to 1 Ta of the surface.", "bonds_to_the_surface": {"adsorbate Si (which had bonds to 4 H) to surface C (which had bonds to 5 Ta)": {"ang": [1.82], "bond_index_ICOBI": [0.84]}, "adsorbate H (which had bonds to 1 Si) to surface Ta (which had 5 C among its neighbours)": {"ang": [1.97, 1.97, 2.29], "bond_index_ICOBI": [0.3, 0.3, 0.11]}}, "height_of_its_lowest_Si_over_the_outermost_C_and_Ta_ang": 1.83, "its_most_changed_bonds_free_and_adsorbed_ang": {"Si–H": [[1.481, 1.723], [1.481, 1.723], [1.481, 1.545], [1.481, 1.486]]}, "largest_move_in_the_slab_but_for_H_ang": {"Ta": 0.13}, "shortest_distance_to_its_periodic_images_ang": 8.0}, "parts_of_the_energy_eV": {"straining_the_slab": 0.49, "straining_the_adsorbate": 2.94, "joining_the_two_in_those_shapes": -4.6}, "rVV10's_term_within_the_whole_eV": -0.28, "bader_charges_e": {"net_on_the_adsorbate's_atoms": 0.13, "at_its_closest_bonds_before_and_after": {"adsorbate Si (which had bonds to 4 H)": [2.77, 2.77], "surface C (which had bonds to 5 Ta)": [-1.88, -2.31], "adsorbate H (which had bonds to 1 Si)": [-0.69, -0.65], "surface Ta (which had 5 C among its neighbours)": [1.98, 2.05]}}, "dipole_of_the_free_adsorbate_debye": 0.0, "work_function_clean_and_covered_eV": [3.62, 3.71], "d_band_centre_of_the_clean_site_from_the_fermi_level_eV": {"Ta": 0.38}, "vibrations": {"about": "Harmonic and unscaled. The slab is fixed but for atoms bonded to the adsorbate (unless 6.5 or more times as heavy as their partner), so some modes are partly the slab's. The zero-point change is with all of it fixed. The adsorbed list has only modes with over 12% of their kinetic energy on the adsorbate, so it may lack the Si–C stretching against the surface, in which mostly the slab's lighter atom moves. Modes against the surface are rough, and those under 100 cm⁻¹ aren't listed.", "free_per_cm": [2243, 2243, 2242, 2233, 977, 977, 908, 907, 907], "adsorbed_per_cm": [2165, 1848, 1434, 1376, 1236, 1220, 922, 887, 822, 749, 621, 572, 558, 509, 446, 287, 217, 160], "change_of_zero_point_energy_on_adsorption_eV": 0.04}, "other_relaxed_structures": [{"binding": "2 of its H are each bonded to 1 Ta of the surface; its Si is bonded to 2 Ta of the surface.", "closest_bonds": ["adsorbate H (which had bonds to 1 Si) to surface Ta (which had 5 C among its neighbours), 1.93 Å", "adsorbate H (which had bonds to 1 Si) to surface Ta (which had 5 C among its neighbours), 1.93 Å"], "energy_from_the_same_zero_eV": -0.96}], "structure": {"about": "In Å, from the slab's nearest atom, with z along the outward normal.", "cell_ang": [[11.354, 0.0, 0.0], [0.0, 11.354, 0.0], [0.0, 0.0, 24.0]], "adsorbate": ["Si 0.22 0.04 1.81", "H 1.71 0.34 2.11", "H 0.51 -1.65 1.84", "H -0.15 1.73 1.84", "H -0.71 -0.14 2.95"], "nearest_atoms_of_the_slab": ["C 0.00 0.00 0.00", "Ta -0.42 2.28 -0.03", "Ta 0.47 -2.27 -0.03", "Ta 2.31 0.45 -0.10", "C 1.79 2.63 0.04", "C 2.66 -1.75 0.04", "C -1.74 -2.61 0.07", "C -2.60 1.75 0.07", "Ta -2.27 -0.45 -0.13", "C 0.90 -4.37 0.09", "C -0.85 4.38 0.09", "C 4.41 0.88 0.08"]}}, "as_the_other_functionals_relaxed_it": {"rev-vdW-DF2": {"lattice_longer_by_percent": 0.2, "binding": "3 of its H are each bonded to 1 Ta of the surface; its Si is bonded to 1 C of the surface.", "bond_from_its_H_to_Ta_ang": 1.97}, "vdW-DF2": {"lattice_longer_by_percent": 2.3, "binding": "2 of its H are each bonded to 1 Ta of the surface; its Si is bonded to 1 C of the surface.", "bond_from_its_H_to_Ta_ang": 1.98}, "RPBE": {"lattice_longer_by_percent": 0.9, "binding": "Its Si is bonded to 1 C of the surface; 2 of its H are each bonded to 1 Ta of the surface.", "bond_from_its_Si_to_C_ang": 1.85}}, "orbital_levels_from_the_vacuum_eV": {"about": "An empty level within 1.2 eV of the vacuum is left out.", "r²SCAN+rVV10": {"free_adsorbate": {"highest_filled": -8.83}}}, "runs_below": "They are those on the slab with its adsorbate, and any that ran out of memory. The references' had like inputs, and are left out with their warnings. The first steps were stopped after six on purpose, which the DFT code can call a failure.", "run_times": ["run in the DFT code that needed more memory, 10 runs: 165 to 836 s each on 8 vCPUs (AMD EPYC).", "relaxations with a learned potential, and not DFT (109 atoms): 17 s on one shared H100.", "search for poses with the learned potential PET-MAD-S 1.6.0 and D3 (109 atoms): 545 s on 16 vCPUs (Intel Xeon).", "r²SCAN+rVV10 first steps from several poses in the DFT code, 3 runs (109 atoms): 1,585 to 2,099 s each on 16 vCPUs (AMD EPYC, Intel Xeon).", "r²SCAN+rVV10 relaxation, 2 runs (109 atoms): 283 to 450 s each on 16 vCPUs (AMD EPYC).", "r²SCAN+rVV10 forces at displaced structures, for vibrations, in the DFT code (109 atoms): 5,086 s on 16 vCPUs (AMD EPYC).", "run in the DFT code that needed more memory, 2 runs: 706 to 919 s each on 16 vCPUs (AMD EPYC).", "r²SCAN+rVV10 single point (109 atoms): 558 s on 32 vCPUs (AMD EPYC).", "r²SCAN+rVV10 single point (109 atoms): 861 s on 16 vCPUs (AMD EPYC).", "rev-vdW-DF2 relaxation (109 atoms): 296 s on 8 vCPUs (AMD EPYC).", "rev-vdW-DF2 single point (109 atoms): 142 s on 16 vCPUs (AMD EPYC).", "vdW-DF2 relaxation (109 atoms): 685 s on 16 vCPUs (AMD EPYC).", "vdW-DF2 single point (109 atoms): 220 s on 16 vCPUs (AMD EPYC).", "RPBE relaxation (109 atoms): 326 s on 8 vCPUs (AMD EPYC).", "RPBE single point (109 atoms): 281 s on 16 vCPUs (AMD EPYC)."]}